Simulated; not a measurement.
{"series": "Core levels of the products of the adsorption of Hf(NEtMe)4 on hydroxylated crystalline oxides", "what_changes": "the oxide", "about": "These values are gathered from the members' own records, and the series may have further members that aren't given here. A pair of members is compared in the methods that have both. The methods disagree on it if two put it in opposite orders, each by more than any stated margin, and it's otherwise too close to tell if one is within that margin. Signs are counted likewise. A percentage is null where the mean size is within the margin. Agreement between methods doesn't show that they're right.", "quantities": [{"quantity": "Hf 4f7/2 binding energy from the clean face's vacuum level, in eV", "methods_and_checks": ["Plane-wave PAW DFT in VASP 6.6.1, as the difference of total energies with and without a core hole, corrected on a surface for the hole's periodic images. Each functional takes the same structure, which r²SCAN+rVV10 in our DFT code relaxed, mostly from a learned potential's proposal. Each element's binding energies are tied to one measured line, so the functionals' agreement on their size shows little, and it's their changes between members that test them. The runs have a frozen core, and on our test molecules r²SCAN's 2p shifts of Al, Si, P and S were on average 6 to 7% larger than all-electron PySCF's, by up to 0.6 eV, and some metals' were off by as large a share or more. A small shift whose initial- and final-state parts nearly cancel can be off by a larger one. A member with unlike atoms of an element gives the sort that its note names. Unless the quantity names an element, that atom can be of another element from one member to the next, as the one that binds comes first. Outside metals each face has its own zero, its vacuum level, so a change of binding energy between faces includes that of their potentials, and spectra wouldn't show it as it stands. Members can differ in their site and coverage, and their own records have the known errors."], "members": [{"member": "α-cristobalite SiO₂(101) with 4.9 single silanols per nm²", "note": "4f7/2 of Hf in C12H34HfN4, bonded to 4 N, and to O of the surface; its sort is unchecked against measurements", "r²SCAN": 21.9, "HSE06": 21.92, "PBEsol": 21.55}, {"member": "hydroxylated monoclinic ZrO₂(-111), with 4.5 bridging OH per nm²", "note": "4f7/2 of Hf in C12H33HfN4, bonded to 4 N, and to 2 O of the surface; its own record has a doubt; its sort is unchecked against measurements", "r²SCAN": 20.69, "HSE06": 20.71, "PBEsol": 20.35}, {"member": "hydroxylated bixbyite In₂O₃(111), with 3.4 bridging OH per nm²", "note": "4f7/2 of Hf in C12H33HfN4, bonded to 4 N, and to O of the surface; its sort is unchecked against measurements", "r²SCAN": 20.38, "HSE06": 20.39, "PBEsol": 20.03}], "agreement": {"margin": 0.1, "all methods": {"on_each_member's_sign": {"agree": 3, "disagree": 0}, "on_each_pair's_order": {"agree": 3, "disagree": 0}}, "HSE06 against r²SCAN": {"on_each_member's_sign": {"agree": 3, "disagree": 0}, "on_each_pair's_order": {"agree": 3, "disagree": 0}, "mean_difference": 0.0167, "mean_absolute_difference_as_percent_of_the_mean_size": 0.1, "mean_absolute_difference_in_changes_between_members_as_percent_of_their_mean_size": 0.7}, "PBEsol against r²SCAN": {"on_each_member's_sign": {"agree": 3, "disagree": 0}, "on_each_pair's_order": {"agree": 3, "disagree": 0}, "mean_difference": -0.347, "mean_absolute_difference_as_percent_of_the_mean_size": 1.7, "mean_absolute_difference_in_changes_between_members_as_percent_of_their_mean_size": 0.7}}}, {"quantity": "shift from free Hf(NEtMe)4's Hf bonded to 4 N, in eV", "methods_and_checks": ["Plane-wave PAW DFT in VASP 6.6.1, as the difference of total energies with and without a core hole, corrected on a surface for the hole's periodic images. Each functional takes the same structure, which r²SCAN+rVV10 in our DFT code relaxed, mostly from a learned potential's proposal. Each element's binding energies are tied to one measured line, so the functionals' agreement on their size shows little, and it's their changes between members that test them. The runs have a frozen core, and on our test molecules r²SCAN's 2p shifts of Al, Si, P and S were on average 6 to 7% larger than all-electron PySCF's, by up to 0.6 eV, and some metals' were off by as large a share or more. A small shift whose initial- and final-state parts nearly cancel can be off by a larger one. A member with unlike atoms of an element gives the sort that its note names. Unless the quantity names an element, that atom can be of another element from one member to the next, as the one that binds comes first. Outside metals each face has its own zero, its vacuum level, so a change of binding energy between faces includes that of their potentials, and spectra wouldn't show it as it stands. Members can differ in their site and coverage, and their own records have the known errors."], "members": [{"member": "α-cristobalite SiO₂(101) with 4.9 single silanols per nm²", "note": "4f7/2 of Hf in C12H34HfN4, bonded to 4 N, and to O of the surface; counted from free Hf(NEtMe)4's Hf bonded to 4 N; its sort is unchecked against measurements", "r²SCAN": 1.76, "HSE06": 1.79, "PBEsol": 1.69}, {"member": "hydroxylated monoclinic ZrO₂(-111), with 4.5 bridging OH per nm²", "note": "4f7/2 of Hf in C12H33HfN4, bonded to 4 N, and to 2 O of the surface; counted from free Hf(NEtMe)4's Hf bonded to 4 N; its own record has a doubt; its sort is unchecked against measurements", "r²SCAN": 0.56, "HSE06": 0.58, "PBEsol": 0.49}, {"member": "hydroxylated bixbyite In₂O₃(111), with 3.4 bridging OH per nm²", "note": "4f7/2 of Hf in C12H33HfN4, bonded to 4 N, and to O of the surface; counted from free Hf(NEtMe)4's Hf bonded to 4 N; its sort is unchecked against measurements", "r²SCAN": 0.25, "HSE06": 0.27, "PBEsol": 0.17}], "agreement": {"margin": 0.1, "all methods": {"on_each_member's_sign": {"agree": 3, "disagree": 0}, "on_each_pair's_order": {"agree": 3, "disagree": 0}}, "HSE06 against r²SCAN": {"on_each_member's_sign": {"agree": 3, "disagree": 0}, "on_each_pair's_order": {"agree": 3, "disagree": 0}, "mean_difference": 0.0233, "mean_absolute_difference_as_percent_of_the_mean_size": 2.7, "mean_absolute_difference_in_changes_between_members_as_percent_of_their_mean_size": 0.7}, "PBEsol against r²SCAN": {"on_each_member's_sign": {"agree": 3, "disagree": 0}, "on_each_pair's_order": {"agree": 3, "disagree": 0}, "mean_difference": -0.0733, "mean_absolute_difference_as_percent_of_the_mean_size": 8.6, "mean_absolute_difference_in_changes_between_members_as_percent_of_their_mean_size": 0.7}}}, {"quantity": "N 1s binding energy from the clean face's vacuum level, in eV", "methods_and_checks": ["Plane-wave PAW DFT in VASP 6.6.1, as the difference of total energies with and without a core hole, corrected on a surface for the hole's periodic images. Each functional takes the same structure, which r²SCAN+rVV10 in our DFT code relaxed, mostly from a learned potential's proposal. Each element's binding energies are tied to one measured line, so the functionals' agreement on their size shows little, and it's their changes between members that test them. The runs have a frozen core, and on our test molecules r²SCAN's 2p shifts of Al, Si, P and S were on average 6 to 7% larger than all-electron PySCF's, by up to 0.6 eV, and some metals' were off by as large a share or more. A small shift whose initial- and final-state parts nearly cancel can be off by a larger one. A member with unlike atoms of an element gives the sort that its note names. Unless the quantity names an element, that atom can be of another element from one member to the next, as the one that binds comes first. Outside metals each face has its own zero, its vacuum level, so a change of binding energy between faces includes that of their potentials, and spectra wouldn't show it as it stands. Members can differ in their site and coverage, and their own records have the known errors."], "members": [{"member": "α-cristobalite SiO₂(101) with 4.9 single silanols per nm²", "note": "1s of N in C12H34HfN4, bonded to H, 2 C and Hf; the mean of 1 at 405.06 and 1 at 405.72 in r²SCAN; its sort is unchecked against measurements", "r²SCAN": 405.39, "HSE06": 405.5, "PBEsol": 405.42}, {"member": "hydroxylated monoclinic ZrO₂(-111), with 4.5 bridging OH per nm²", "note": "1s of N in C12H33HfN4, bonded to 2 C and Hf, and to Zr of the surface; its own record has a doubt; its sort is unchecked against measurements", "r²SCAN": 402.52, "HSE06": 402.61, "PBEsol": 402.68}, {"member": "hydroxylated bixbyite In₂O₃(111), with 3.4 bridging OH per nm²", "note": "1s of N in C12H33HfN4, bonded to 2 C and Hf; the mean of 2 at 402.22 and 1 at 402.57 in r²SCAN; its sort is unchecked against measurements", "r²SCAN": 402.34, "HSE06": 402.4, "PBEsol": 402.47}], "agreement": {"margin": 0.1, "all methods": {"on_each_member's_sign": {"agree": 3, "disagree": 0}, "on_each_pair's_order": {"agree": 3, "disagree": 0}}, "HSE06 against r²SCAN": {"on_each_member's_sign": {"agree": 3, "disagree": 0}, "on_each_pair's_order": {"agree": 3, "disagree": 0}, "mean_difference": 0.0867, "mean_absolute_difference_as_percent_of_the_mean_size": 0.0, "mean_absolute_difference_in_changes_between_members_as_percent_of_their_mean_size": 1.6}, "PBEsol against r²SCAN": {"on_each_member's_sign": {"agree": 3, "disagree": 0}, "on_each_pair's_order": {"agree": 3, "disagree": 0}, "mean_difference": 0.107, "mean_absolute_difference_as_percent_of_the_mean_size": 0.0, "mean_absolute_difference_in_changes_between_members_as_percent_of_their_mean_size": 4.3}}}, {"quantity": "shift from free Hf(NEtMe)4's N bonded to 2 C and Hf, in eV", "methods_and_checks": ["Plane-wave PAW DFT in VASP 6.6.1, as the difference of total energies with and without a core hole, corrected on a surface for the hole's periodic images. Each functional takes the same structure, which r²SCAN+rVV10 in our DFT code relaxed, mostly from a learned potential's proposal. Each element's binding energies are tied to one measured line, so the functionals' agreement on their size shows little, and it's their changes between members that test them. The runs have a frozen core, and on our test molecules r²SCAN's 2p shifts of Al, Si, P and S were on average 6 to 7% larger than all-electron PySCF's, by up to 0.6 eV, and some metals' were off by as large a share or more. A small shift whose initial- and final-state parts nearly cancel can be off by a larger one. A member with unlike atoms of an element gives the sort that its note names. Unless the quantity names an element, that atom can be of another element from one member to the next, as the one that binds comes first. Outside metals each face has its own zero, its vacuum level, so a change of binding energy between faces includes that of their potentials, and spectra wouldn't show it as it stands. Members can differ in their site and coverage, and their own records have the known errors."], "members": [{"member": "α-cristobalite SiO₂(101) with 4.9 single silanols per nm²", "note": "1s of N in C12H34HfN4, bonded to H, 2 C and Hf; the mean of 1 at 2.30 and 1 at 2.97 in r²SCAN; counted from free Hf(NEtMe)4's N bonded to 2 C and Hf; its sort is unchecked against measurements", "r²SCAN": 2.63, "HSE06": 2.69, "PBEsol": 2.48}, {"member": "hydroxylated monoclinic ZrO₂(-111), with 4.5 bridging OH per nm²", "note": "1s of N in C12H33HfN4, bonded to 2 C and Hf, and to Zr of the surface; counted from free Hf(NEtMe)4's N bonded to 2 C and Hf; its own record has a doubt; its sort is unchecked against measurements", "r²SCAN": -0.23, "HSE06": -0.2, "PBEsol": -0.25}, {"member": "hydroxylated bixbyite In₂O₃(111), with 3.4 bridging OH per nm²", "note": "1s of N in C12H33HfN4, bonded to 2 C and Hf; the mean of 2 at -0.53 and 1 at -0.18 in r²SCAN; counted from free Hf(NEtMe)4's N bonded to 2 C and Hf; its sort is unchecked against measurements", "r²SCAN": -0.41, "HSE06": -0.41, "PBEsol": -0.46}], "agreement": {"margin": 0.1, "all methods": {"on_each_member's_sign": {"agree": 3, "disagree": 0}, "on_each_pair's_order": {"agree": 3, "disagree": 0}}, "HSE06 against r²SCAN": {"on_each_member's_sign": {"agree": 3, "disagree": 0}, "on_each_pair's_order": {"agree": 3, "disagree": 0}, "mean_difference": 0.03, "mean_absolute_difference_as_percent_of_the_mean_size": 2.8, "mean_absolute_difference_in_changes_between_members_as_percent_of_their_mean_size": 2.0}, "PBEsol against r²SCAN": {"on_each_member's_sign": {"agree": 3, "disagree": 0}, "on_each_pair's_order": {"agree": 3, "disagree": 0}, "mean_difference": -0.0733, "mean_absolute_difference_as_percent_of_the_mean_size": 6.7, "mean_absolute_difference_in_changes_between_members_as_percent_of_their_mean_size": 4.3}}}, {"quantity": "C 1s binding energy from the clean face's vacuum level, in eV", "methods_and_checks": ["Plane-wave PAW DFT in VASP 6.6.1, as the difference of total energies with and without a core hole, corrected on a surface for the hole's periodic images. Each functional takes the same structure, which r²SCAN+rVV10 in our DFT code relaxed, mostly from a learned potential's proposal. Each element's binding energies are tied to one measured line, so the functionals' agreement on their size shows little, and it's their changes between members that test them. The runs have a frozen core, and on our test molecules r²SCAN's 2p shifts of Al, Si, P and S were on average 6 to 7% larger than all-electron PySCF's, by up to 0.6 eV, and some metals' were off by as large a share or more. A small shift whose initial- and final-state parts nearly cancel can be off by a larger one. A member with unlike atoms of an element gives the sort that its note names. Unless the quantity names an element, that atom can be of another element from one member to the next, as the one that binds comes first. Outside metals each face has its own zero, its vacuum level, so a change of binding energy between faces includes that of their potentials, and spectra wouldn't show it as it stands. Members can differ in their site and coverage, and their own records have the known errors."], "members": [{"member": "α-cristobalite SiO₂(101) with 4.9 single silanols per nm²", "note": "1s of C in C12H34HfN4, bonded to 3 H and N; the mean of 3 at 291.43 and 1 at 292.11 in r²SCAN; its sort is unchecked against measurements", "r²SCAN": 291.6, "HSE06": 291.65, "PBEsol": 291.51}, {"member": "hydroxylated monoclinic ZrO₂(-111), with 4.5 bridging OH per nm²", "note": "1s of C in C12H33HfN4, bonded to 2 H, N and C; its own record has a doubt; its sort is unchecked against measurements", "r²SCAN": 290.36, "HSE06": 290.4, "PBEsol": 290.39}, {"member": "hydroxylated bixbyite In₂O₃(111), with 3.4 bridging OH per nm²", "note": "1s of C in C12H33HfN4, bonded to 2 H, N and C; the mean of 2 at 289.96 and 2 at 290.39 in r²SCAN; its sort is unchecked against measurements", "r²SCAN": 290.17, "HSE06": 290.22, "PBEsol": 290.16}]}, {"quantity": "shift from free Hf(NEtMe)4's C bonded to 3 H and N, in eV", "methods_and_checks": ["Plane-wave PAW DFT in VASP 6.6.1, as the difference of total energies with and without a core hole, corrected on a surface for the hole's periodic images. Each functional takes the same structure, which r²SCAN+rVV10 in our DFT code relaxed, mostly from a learned potential's proposal. Each element's binding energies are tied to one measured line, so the functionals' agreement on their size shows little, and it's their changes between members that test them. The runs have a frozen core, and on our test molecules r²SCAN's 2p shifts of Al, Si, P and S were on average 6 to 7% larger than all-electron PySCF's, by up to 0.6 eV, and some metals' were off by as large a share or more. A small shift whose initial- and final-state parts nearly cancel can be off by a larger one. A member with unlike atoms of an element gives the sort that its note names. Unless the quantity names an element, that atom can be of another element from one member to the next, as the one that binds comes first. Outside metals each face has its own zero, its vacuum level, so a change of binding energy between faces includes that of their potentials, and spectra wouldn't show it as it stands. Members can differ in their site and coverage, and their own records have the known errors."], "members": [{"member": "α-cristobalite SiO₂(101) with 4.9 single silanols per nm²", "note": "1s of C in C12H34HfN4, bonded to 3 H and N; the mean of 3 at 0.64 and 1 at 1.32 in r²SCAN; counted from free Hf(NEtMe)4's C bonded to 3 H and N (the mean of 4 such atoms, at 290.79 eV in r²SCAN, which lie from 290.73 to 290.92); its sort is unchecked against measurements", "r²SCAN": 0.81, "HSE06": 0.84, "PBEsol": 0.75}, {"member": "hydroxylated monoclinic ZrO₂(-111), with 4.5 bridging OH per nm²", "note": "1s of C in C12H33HfN4, bonded to 3 H and N; counted from free Hf(NEtMe)4's C bonded to 3 H and N (the mean of 4 such atoms, at 290.79 eV in r²SCAN, which lie from 290.73 to 290.92); its own record has a doubt; its sort is unchecked against measurements", "r²SCAN": -0.55, "HSE06": -0.57, "PBEsol": -0.53}, {"member": "hydroxylated bixbyite In₂O₃(111), with 3.4 bridging OH per nm²", "note": "1s of C in C12H33HfN4, bonded to 3 H and N; the mean of 3 at -0.82 and 1 at -0.17 in r²SCAN; counted from free Hf(NEtMe)4's C bonded to 3 H and N (the mean of 4 such atoms, at 290.79 eV in r²SCAN, which lie from 290.73 to 290.92); its sort is unchecked against measurements", "r²SCAN": -0.65, "HSE06": -0.65, "PBEsol": -0.68}], "agreement": {"margin": 0.1, "all methods": {"on_each_member's_sign": {"agree": 3, "disagree": 0}, "on_each_pair's_order": {"agree": 2, "disagree": 0, "too_close_to_tell": 1}}, "HSE06 against r²SCAN": {"on_each_member's_sign": {"agree": 3, "disagree": 0}, "on_each_pair's_order": {"agree": 2, "disagree": 0, "too_close_to_tell": 1}, "mean_difference": 0.00333, "mean_absolute_difference_as_percent_of_the_mean_size": 2.5, "mean_absolute_difference_in_changes_between_members_as_percent_of_their_mean_size": 3.4}, "PBEsol against r²SCAN": {"on_each_member's_sign": {"agree": 3, "disagree": 0}, "on_each_pair's_order": {"agree": 2, "disagree": 0, "too_close_to_tell": 1}, "mean_difference": -0.0233, "mean_absolute_difference_as_percent_of_the_mean_size": 5.5, "mean_absolute_difference_in_changes_between_members_as_percent_of_their_mean_size": 5.5}}}, {"quantity": "shift from free Hf(NEtMe)4's C bonded to 2 H, N and C, in eV", "methods_and_checks": ["Plane-wave PAW DFT in VASP 6.6.1, as the difference of total energies with and without a core hole, corrected on a surface for the hole's periodic images. Each functional takes the same structure, which r²SCAN+rVV10 in our DFT code relaxed, mostly from a learned potential's proposal. Each element's binding energies are tied to one measured line, so the functionals' agreement on their size shows little, and it's their changes between members that test them. The runs have a frozen core, and on our test molecules r²SCAN's 2p shifts of Al, Si, P and S were on average 6 to 7% larger than all-electron PySCF's, by up to 0.6 eV, and some metals' were off by as large a share or more. A small shift whose initial- and final-state parts nearly cancel can be off by a larger one. A member with unlike atoms of an element gives the sort that its note names. Unless the quantity names an element, that atom can be of another element from one member to the next, as the one that binds comes first. Outside metals each face has its own zero, its vacuum level, so a change of binding energy between faces includes that of their potentials, and spectra wouldn't show it as it stands. Members can differ in their site and coverage, and their own records have the known errors."], "members": [{"member": "α-cristobalite SiO₂(101) with 4.9 single silanols per nm²", "note": "1s of C in C12H34HfN4, bonded to 2 H, N and C; counted from free Hf(NEtMe)4's C bonded to 2 H, N and C; its sort is unchecked against measurements", "r²SCAN": 1.06, "HSE06": 1.08, "PBEsol": 0.98}, {"member": "hydroxylated monoclinic ZrO₂(-111), with 4.5 bridging OH per nm²", "note": "1s of C in C12H33HfN4, bonded to 2 H, N and C; counted from free Hf(NEtMe)4's C bonded to 2 H, N and C; its own record has a doubt; its sort is unchecked against measurements", "r²SCAN": -0.46, "HSE06": -0.46, "PBEsol": -0.45}, {"member": "hydroxylated bixbyite In₂O₃(111), with 3.4 bridging OH per nm²", "note": "1s of C in C12H33HfN4, bonded to 2 H, N and C; the mean of 2 at -0.86 and 2 at -0.43 in r²SCAN; counted from free Hf(NEtMe)4's C bonded to 2 H, N and C; its sort is unchecked against measurements", "r²SCAN": -0.64, "HSE06": -0.64, "PBEsol": -0.68}], "agreement": {"margin": 0.1, "all methods": {"on_each_member's_sign": {"agree": 3, "disagree": 0}, "on_each_pair's_order": {"agree": 3, "disagree": 0}}, "HSE06 against r²SCAN": {"on_each_member's_sign": {"agree": 3, "disagree": 0}, "on_each_pair's_order": {"agree": 3, "disagree": 0}, "mean_difference": 0.00667, "mean_absolute_difference_as_percent_of_the_mean_size": 0.9, "mean_absolute_difference_in_changes_between_members_as_percent_of_their_mean_size": 1.2}, "PBEsol against r²SCAN": {"on_each_member's_sign": {"agree": 3, "disagree": 0}, "on_each_pair's_order": {"agree": 3, "disagree": 0}, "mean_difference": -0.0367, "mean_absolute_difference_as_percent_of_the_mean_size": 6.0, "mean_absolute_difference_in_changes_between_members_as_percent_of_their_mean_size": 5.3}}}, {"quantity": "shift from free Hf(NEtMe)4's C bonded to 3 H and C, in eV", "methods_and_checks": ["Plane-wave PAW DFT in VASP 6.6.1, as the difference of total energies with and without a core hole, corrected on a surface for the hole's periodic images. Each functional takes the same structure, which r²SCAN+rVV10 in our DFT code relaxed, mostly from a learned potential's proposal. Each element's binding energies are tied to one measured line, so the functionals' agreement on their size shows little, and it's their changes between members that test them. The runs have a frozen core, and on our test molecules r²SCAN's 2p shifts of Al, Si, P and S were on average 6 to 7% larger than all-electron PySCF's, by up to 0.6 eV, and some metals' were off by as large a share or more. A small shift whose initial- and final-state parts nearly cancel can be off by a larger one. A member with unlike atoms of an element gives the sort that its note names. Unless the quantity names an element, that atom can be of another element from one member to the next, as the one that binds comes first. Outside metals each face has its own zero, its vacuum level, so a change of binding energy between faces includes that of their potentials, and spectra wouldn't show it as it stands. Members can differ in their site and coverage, and their own records have the known errors."], "members": [{"member": "α-cristobalite SiO₂(101) with 4.9 single silanols per nm²", "note": "1s of C in C12H34HfN4, bonded to 3 H and C; counted from free Hf(NEtMe)4's C bonded to 3 H and C; its sort is unchecked against measurements", "r²SCAN": 1.0, "HSE06": 1.02, "PBEsol": 0.98}, {"member": "hydroxylated monoclinic ZrO₂(-111), with 4.5 bridging OH per nm²", "note": "1s of C in C12H33HfN4, bonded to 3 H and C; counted from free Hf(NEtMe)4's C bonded to 3 H and C; its own record has a doubt; its sort is unchecked against measurements", "r²SCAN": -0.86, "HSE06": -0.83, "PBEsol": -0.89}, {"member": "hydroxylated bixbyite In₂O₃(111), with 3.4 bridging OH per nm²", "note": "1s of C in C12H33HfN4, bonded to 3 H and C; counted from free Hf(NEtMe)4's C bonded to 3 H and C; its sort is unchecked against measurements", "r²SCAN": -0.68, "HSE06": -0.67, "PBEsol": -0.72}], "agreement": {"margin": 0.1, "all methods": {"on_each_member's_sign": {"agree": 3, "disagree": 0}, "on_each_pair's_order": {"agree": 3, "disagree": 0}}, "HSE06 against r²SCAN": {"on_each_member's_sign": {"agree": 3, "disagree": 0}, "on_each_pair's_order": {"agree": 3, "disagree": 0}, "mean_difference": 0.02, "mean_absolute_difference_as_percent_of_the_mean_size": 2.4, "mean_absolute_difference_in_changes_between_members_as_percent_of_their_mean_size": 1.1}, "PBEsol against r²SCAN": {"on_each_member's_sign": {"agree": 3, "disagree": 0}, "on_each_pair's_order": {"agree": 3, "disagree": 0}, "mean_difference": -0.03, "mean_absolute_difference_as_percent_of_the_mean_size": 3.5, "mean_absolute_difference_in_changes_between_members_as_percent_of_their_mean_size": 1.1}}}, {"quantity": "shift from the substrate's own line, of a surface atom that the species has changed, in eV", "methods_and_checks": ["Plane-wave PAW DFT in VASP 6.6.1, as the difference of total energies with and without a core hole, corrected on a surface for the hole's periodic images. Each functional takes the same structure, which r²SCAN+rVV10 in our DFT code relaxed, mostly from a learned potential's proposal. Each element's binding energies are tied to one measured line, so the functionals' agreement on their size shows little, and it's their changes between members that test them. The runs have a frozen core, and on our test molecules r²SCAN's 2p shifts of Al, Si, P and S were on average 6 to 7% larger than all-electron PySCF's, by up to 0.6 eV, and some metals' were off by as large a share or more. A small shift whose initial- and final-state parts nearly cancel can be off by a larger one. A member with unlike atoms of an element gives the sort that its note names. Unless the quantity names an element, that atom can be of another element from one member to the next, as the one that binds comes first. Outside metals each face has its own zero, its vacuum level, so a change of binding energy between faces includes that of their potentials, and spectra wouldn't show it as it stands. Members can differ in their site and coverage, and their own records have the known errors."], "members": [{"member": "α-cristobalite SiO₂(101) with 4.9 single silanols per nm²", "note": "1s of surface O bonded to Si, and to Hf of the species; its sort is unchecked against measurements", "r²SCAN": -1.01, "HSE06": -0.99, "PBEsol": -0.95}, {"member": "hydroxylated monoclinic ZrO₂(-111), with 4.5 bridging OH per nm²", "note": "3d5/2 of surface Zr bonded to 6 O, and to N of the species; its own record has a doubt; its sort is unchecked against measurements", "r²SCAN": 0.11, "HSE06": 0.15, "PBEsol": 0.09}, {"member": "hydroxylated bixbyite In₂O₃(111), with 3.4 bridging OH per nm²", "note": "1s of surface O bonded to H and In, and to Hf of the species; its sort is unchecked against measurements", "r²SCAN": 2.01, "HSE06": 2.04, "PBEsol": 1.78}], "agreement": {"margin": 0.1, "all methods": {"on_each_member's_sign": {"agree": 2, "disagree": 0, "too_close_to_tell": 1}, "on_each_pair's_order": {"agree": 3, "disagree": 0}}, "HSE06 against r²SCAN": {"on_each_member's_sign": {"agree": 3, "disagree": 0}, "on_each_pair's_order": {"agree": 3, "disagree": 0}, "mean_difference": 0.03, "mean_absolute_difference_as_percent_of_the_mean_size": 2.9, "mean_absolute_difference_in_changes_between_members_as_percent_of_their_mean_size": 0.7}, "PBEsol against r²SCAN": {"on_each_member's_sign": {"agree": 2, "disagree": 0, "too_close_to_tell": 1}, "on_each_pair's_order": {"agree": 3, "disagree": 0}, "mean_difference": -0.0633, "mean_absolute_difference_as_percent_of_the_mean_size": 9.9, "mean_absolute_difference_in_changes_between_members_as_percent_of_their_mean_size": 9.6}}}]}